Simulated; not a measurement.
{"material": "amorphous Si₀.₆Ca₀.₄O₁.₆ on GaN", "family": "amorphous insulators on GaN and silicon carbide", "design": {"channel": "GaN", "host": "Si", "guest": "Ca", "share": 0.4, "nitrogen": 0}, "what": "one cell of amorphous Si₀.₆Ca₀.₄O₁.₆", "formula": "Ca18O72Si27", "method": "Quenched from the melt with the learned potential PET-MAD, which also gave the vibrations, and relaxed with its cell in r²SCAN (our DFT code). The gap with vibrations is from one snapshot, so its difference from the gap at rest is noisy. A gap is at Γ. It passes over one filled level for every 20 anions, and up to as many empty ones that are spread over fewer than ten atoms. The optical permittivity is from r²SCAN in VASP.", "check_against_measurements": {"summary": "Barriers for holes were compared with 18 photoemission values from three groups, mostly of simple oxides on GaN. A change of insulator within one group's values was 0.63 eV off, against 1.03 eV for predicting no change, but among the metal oxides alone it was hardly better than predicting no change. Barriers for electrons failed the same check (1.6 eV off, no better than no change), and oxynitrides, the interface's own dipole and the other properties are unchecked.", "properties": {"barrier for holes": {"bar": "missed, with an error in a change of 0.63 eV, where 0.5 was allowed and predicting no change gives 1.03", "least_change_taken_as_resolved": "0.65 eV"}}, "failed": {"barrier for electrons": "an error in a change of 1.63 eV, against a bar of 0.50 and 1.60 for predicting no change"}}, "known_limit": "Against 12 measured cases on GaN and SiC, ten of this method's conduction edges were within about 0.8 eV, as often high as low. MgO's was about 3 eV too low, and that of an oxide of Al and Ti 1.5 eV too high. So a change in the barrier for electrons between insulators was no better than predicting none.", "caveats": ["By our own rule, a cell is partly crystallised if its cations' strongest Bragg peak is over half a perfect crystal's. Glassy ones have 0.15 to 0.4 of it, and some lie between.", "The hybrid's gaps of these glasses can miss those of real films by about 2 eV either way. Silica's is 9.9 eV against a measured 8.9 (Afanas'ev and Stesmans, 2000), and MgO's barriers on GaN are 2.3 eV for holes and 0.1 for electrons, against a measured 1.2 and 2.8 (Supardan and colleagues, 2019)."], "quench_ps": 14.1, "partly_crystallised": false, "density_g_cm3": 2.608, "optical_permittivity_zz": 2.49, "gap_ev": {"r2scan": 4.549, "hse06": 5.634, "dielectric_dependent_pbe0": 7.865, "dielectric_dependent_pbe0_with_vibrations": 7.789}, "cations": {"Ca": {"anions_around": 5.778, "median_bond_angstrom": 2.387}, "Si": {"anions_around": 4.0, "median_bond_angstrom": 1.627}}, "largest_force_left_ev_angstrom": 0.035, "structure_from_learned_potential": {"lattice_angstrom": [[11.931, 0.0, 0.0], [0.0, 11.931, 0.0], [0.0, 0.0, 11.931]], "sites_fractional": [["O", 0.1586, 0.1261, 0.821], ["Ca", 0.923, 0.9694, 0.0924], ["O", 0.316, 0.0575, 0.5783], ["O", 0.7766, 0.4716, 0.1033], ["Ca", 0.0127, 0.8619, 0.7521], ["O", 0.8588, 0.3329, 0.9288], ["Ca", 0.0733, 0.3451, 0.1368], ["O", 0.9929, 0.2643, 0.7606], ["O", 0.8017, 0.6111, 0.5433], ["Ca", 0.6381, 0.0643, 0.0219], ["O", 0.382, 0.5849, 0.3609], ["O", 0.1544, 0.0513, 0.4164], ["O", 0.3456, 0.9228, 0.1868], ["O", 0.6887, 0.0286, 0.3828], ["O", 0.2414, 0.0444, 0.0146], ["O", 0.2468, 0.3905, 0.754], ["O", 0.967, 0.0446, 0.7243], ["O", 0.4499, 0.3137, 0.749], ["Si", 0.5166, 0.973, 0.8189], ["Si", 0.8656, 0.3116, 0.7822], ["O", 0.1664, 0.4734, 0.0176], ["O", 0.4624, 0.0922, 0.8587], ["O", 0.7366, 0.9935, 0.1608], ["O", 0.3019, 0.7184, 0.925], ["O", 0.5133, 0.6491, 0.9237], ["Ca", 0.5788, 0.3871, 0.0981], ["Si", 0.8265, 0.215, 0.0203], ["O", 0.0536, 0.5079, 0.7998], ["Ca", 0.8067, 0.4071, 0.4838], ["Ca", 0.351, 0.2362, 0.8951], ["O", 0.7644, 0.8257, 0.3038], ["Si", 0.285, 0.6638, 0.415], ["O", 0.0008, 0.4433, 0.4373], ["Ca", 0.884, 0.2075, 0.2959], ["Si", 0.7884, 0.4557, 0.9708], ["O", 0.4108, 0.7225, 0.7363], ["O", 0.1841, 0.8391, 0.0617], ["Si", 0.8942, 0.6915, 0.5992], ["O", 0.49, 0.8631, 0.3589], ["Si", 0.0709, 0.5412, 0.4916], ["O", 0.3456, 0.3174, 0.5551], ["O", 0.2881, 0.1439, 0.2548], ["O", 0.8997, 0.6651, 0.7372], ["Si", 0.1542, 0.0202, 0.9091], ["O", 0.6139, 0.7185, 0.513], ["Si", 0.1917, 0.7941, 0.9307], ["O", 0.8972, 0.0057, 0.3071], ["Si", 0.1864, 0.0488, 0.5511], ["O", 0.3289, 0.5332, 0.1475], ["Si", 0.162, 0.108, 0.291], ["Si", 0.3445, 0.6317, 0.6624], ["O", 0.8179, 0.3916, 0.2983], ["O", 0.3214, 0.6967, 0.5446], ["O", 0.8948, 0.8249, 0.5955], ["O", 0.9782, 0.5006, 0.1758], ["Si", 0.2318, 0.9529, 0.1204], ["Si", 0.4227, 0.5859, 0.2268], ["O", 0.1702, 0.5942, 0.4146], ["O", 0.9701, 0.7502, 0.3532], ["O", 0.8085, 0.6187, 0.2641], ["O", 0.1393, 0.4673, 0.5907], ["O", 0.7665, 0.2408, 0.7383], ["Si", 0.7675, 0.9658, 0.2883], ["Si", 0.43, 0.7373, 0.8782], ["O", 0.5742, 0.2147, 0.4669], ["O", 0.8628, 0.4406, 0.7337], ["O", 0.6363, 0.5707, 0.6883], ["Si", 0.9239, 0.5463, 0.795], ["O", 0.4926, 0.9543, 0.6854], ["O", 0.0335, 0.9812, 0.9428], ["Ca", 0.5893, 0.9007, 0.5176], ["Si", 0.3384, 0.2715, 0.2312], ["Ca", 0.9961, 0.9011, 0.446], ["O", 0.9166, 0.7739, 0.1356], ["O", 0.633, 0.5022, 0.4692], ["O", 0.1333, 0.0045, 0.2027], ["O", 0.6675, 0.4394, 0.926], ["O", 0.2675, 0.314, 0.1166], ["O", 0.0775, 0.7366, 0.8968], ["Ca", 0.1729, 0.3153, 0.4622], ["Si", 0.8757, 0.7437, 0.2608], ["Ca", 0.5361, 0.4968, 0.8195], ["Si", 0.8513, 0.4934, 0.2192], ["O", 0.7989, 0.2118, 0.4627], ["O", 0.9293, 0.2202, 0.1072], ["O", 0.8791, 0.5499, 0.9249], ["Si", 0.2916, 0.4412, 0.0529], ["O", 0.7038, 0.2411, 0.0687], ["O", 0.4026, 0.51, 0.6521], ["O", 0.3955, 0.409, 0.9723], ["O", 0.3024, 0.3492, 0.3342], ["O", 0.0161, 0.6429, 0.5608], ["O", 0.2253, 0.6131, 0.7246], ["O", 0.0815, 0.2157, 0.2947], ["Ca", 0.3189, 0.8897, 0.67], ["Ca", 0.4914, 0.3767, 0.4025], ["Ca", 0.4817, 0.1533, 0.6282], ["Si", 0.1616, 0.4929, 0.7229], ["O", 0.6455, 0.9705, 0.8562], ["O", 0.1175, 0.1596, 0.6049], ["O", 0.2086, 0.9063, 0.8438], ["O", 0.2808, 0.7794, 0.3437], ["O", 0.4497, 0.8717, 0.8866], ["O", 0.6695, 0.0654, 0.5917], ["O", 0.1369, 0.9306, 0.5968], ["Ca", 0.6257, 0.6767, 0.3294], ["Ca", 0.7762, 0.0586, 0.7542], ["O", 0.4409, 0.7201, 0.2021], ["O", 0.8221, 0.1014, 0.9498], ["Ca", 0.0331, 0.6311, 0.053], ["Si", 0.3937, 0.8284, 0.2758], ["Si", 0.3613, 0.3772, 0.6719], ["Si", 0.6865, 0.1384, 0.4777], ["Si", 0.6584, 0.6004, 0.5626], ["Si", 0.0523, 0.1461, 0.7276], ["O", 0.4695, 0.2775, 0.2087], ["O", 0.5404, 0.5238, 0.2296]]}, "structure_after_r2scan": {"lattice_angstrom": [[12.067, 0.118, 0.155], [0.118, 11.657, 0.008], [0.155, 0.008, 11.914]], "sites_fractional": [["O", 0.1636, 0.1263, 0.8146], ["Ca", 0.9293, 0.9692, 0.0922], ["O", 0.3172, 0.046, 0.5564], ["O", 0.7697, 0.4682, 0.1055], ["Ca", 0.017, 0.8619, 0.7546], ["O", 0.8604, 0.3299, 0.9283], ["Ca", 0.0735, 0.3342, 0.1244], ["O", 0.0001, 0.2706, 0.7586], ["O", 0.7964, 0.6216, 0.5504], ["Ca", 0.6444, 0.0561, 0.0163], ["O", 0.3782, 0.5874, 0.3599], ["O", 0.1448, 0.0428, 0.4128], ["O", 0.3476, 0.9298, 0.1825], ["O", 0.6889, 0.0329, 0.3791], ["O", 0.2441, 0.0502, 0.0089], ["O", 0.2357, 0.3933, 0.7572], ["O", 0.9727, 0.0473, 0.7231], ["O", 0.4351, 0.2976, 0.7511], ["Si", 0.5208, 0.9715, 0.8299], ["Si", 0.871, 0.3128, 0.7809], ["O", 0.1704, 0.4721, 0.0164], ["O", 0.4822, 0.0845, 0.9034], ["O", 0.7443, 0.9914, 0.1586], ["O", 0.3064, 0.7093, 0.9257], ["O", 0.5141, 0.6329, 0.9213], ["Ca", 0.5777, 0.3811, 0.0956], ["Si", 0.8286, 0.2072, 0.0164], ["O", 0.0484, 0.5214, 0.8036], ["Ca", 0.8097, 0.411, 0.4838], ["Ca", 0.3589, 0.2221, 0.9147], ["O", 0.7634, 0.8231, 0.3065], ["Si", 0.2861, 0.6727, 0.4188], ["O", 0.9985, 0.4593, 0.4391], ["Ca", 0.8852, 0.2031, 0.2944], ["Si", 0.7852, 0.4534, 0.9725], ["O", 0.4145, 0.7188, 0.7369], ["O", 0.1918, 0.8396, 0.0608], ["Si", 0.8837, 0.7043, 0.6072], ["O", 0.4952, 0.8683, 0.3489], ["Si", 0.0658, 0.5571, 0.496], ["O", 0.3345, 0.3105, 0.5595], ["O", 0.287, 0.1443, 0.2658], ["O", 0.8887, 0.6768, 0.7454], ["Si", 0.1591, 0.0208, 0.9052], ["O", 0.6055, 0.7239, 0.5153], ["Si", 0.1982, 0.79, 0.931], ["O", 0.8977, 0.0009, 0.307], ["Si", 0.1869, 0.0417, 0.5436], ["O", 0.3279, 0.5344, 0.1472], ["Si", 0.1601, 0.1084, 0.2916], ["Si", 0.3461, 0.6298, 0.6644], ["O", 0.8195, 0.386, 0.2994], ["O", 0.3283, 0.6989, 0.5466], ["O", 0.8828, 0.8409, 0.6025], ["O", 0.973, 0.4897, 0.1654], ["Si", 0.2359, 0.9567, 0.1157], ["Si", 0.4199, 0.5865, 0.225], ["O", 0.1681, 0.6123, 0.4231], ["O", 0.9639, 0.7434, 0.3616], ["O", 0.8085, 0.6148, 0.2649], ["O", 0.1321, 0.4772, 0.5931], ["O", 0.7773, 0.2409, 0.7331], ["Si", 0.7694, 0.9648, 0.2868], ["Si", 0.4344, 0.7278, 0.879], ["O", 0.5758, 0.2236, 0.4615], ["O", 0.8641, 0.4461, 0.7355], ["O", 0.6278, 0.5588, 0.6817], ["Si", 0.9179, 0.5538, 0.7991], ["O", 0.479, 0.9743, 0.7005], ["O", 0.0403, 0.9828, 0.9416], ["Ca", 0.583, 0.9078, 0.5113], ["Si", 0.3389, 0.2718, 0.2353], ["Ca", 0.9925, 0.9003, 0.4495], ["O", 0.923, 0.7711, 0.1419], ["O", 0.6388, 0.5106, 0.459], ["O", 0.1352, 0.0095, 0.1969], ["O", 0.6684, 0.4354, 0.9252], ["O", 0.2694, 0.3111, 0.1199], ["O", 0.0833, 0.7376, 0.9], ["Ca", 0.1708, 0.3239, 0.4609], ["Si", 0.876, 0.7396, 0.2657], ["Ca", 0.5354, 0.478, 0.816], ["Si", 0.8488, 0.4874, 0.2159], ["O", 0.7995, 0.2117, 0.4641], ["O", 0.9301, 0.2059, 0.1021], ["O", 0.8719, 0.5529, 0.9293], ["Si", 0.2936, 0.4399, 0.0535], ["O", 0.7079, 0.2364, 0.0686], ["O", 0.3984, 0.5018, 0.6558], ["O", 0.3985, 0.4037, 0.9737], ["O", 0.3052, 0.3561, 0.3364], ["O", 0.0088, 0.6584, 0.5709], ["O", 0.2242, 0.6205, 0.7241], ["O", 0.0799, 0.2197, 0.294], ["Ca", 0.3216, 0.8882, 0.6694], ["Ca", 0.4949, 0.3845, 0.3935], ["Ca", 0.4686, 0.1551, 0.6097], ["Si", 0.1558, 0.5016, 0.7247], ["O", 0.652, 0.9592, 0.8444], ["O", 0.1232, 0.1588, 0.5999], ["O", 0.2175, 0.9038, 0.8434], ["O", 0.286, 0.7919, 0.3485], ["O", 0.4578, 0.8627, 0.8927], ["O", 0.6616, 0.068, 0.588], ["O", 0.1394, 0.9247, 0.5983], ["Ca", 0.6233, 0.6763, 0.3285], ["Ca", 0.7785, 0.0525, 0.7409], ["O", 0.4384, 0.7223, 0.1981], ["O", 0.8239, 0.0942, 0.9418], ["Ca", 0.0339, 0.6271, 0.0507], ["Si", 0.3961, 0.8354, 0.2726], ["Si", 0.349, 0.3695, 0.6774], ["Si", 0.6857, 0.1431, 0.4753], ["Si", 0.6549, 0.6034, 0.5608], ["Si", 0.0582, 0.148, 0.7242], ["O", 0.4685, 0.2731, 0.2087], ["O", 0.5364, 0.5201, 0.2298]]}, "run_times": ["r²SCAN and HSE06 on the channel's crystal in our DFT code (4 atoms): 11 s on 16 vCPUs (Intel Xeon).", "melt, quench and vibrations of the glass with PET-MAD, 6 runs (117 atoms): 1,856 to 2,880 s each on 4 vCPUs (AMD EPYC).", "r²SCAN relaxation of the glass in our DFT code, 6 runs (117 atoms): 149 to 402 s each on 16 vCPUs (AMD EPYC).", "levels of the glass in our DFT code, once with HSE06 and twice with dielectric-dependent PBE0, 6 runs (117 atoms): 276 to 575 s each on 16 vCPUs (AMD EPYC).", "melt and quench of the insulator on the channel with PET-MAD, 10 runs (294 atoms): 819 to 5,974 s each on 16 vCPUs (AMD EPYC, Intel Xeon).", "r²SCAN relaxation of the stack in our DFT code, 10 runs (384 atoms): 336 to 819 s each on 16 vCPUs (AMD EPYC, Intel Xeon)."]}